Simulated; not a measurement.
{"formula": "SiP", "space_group": "Cmc2_1", "property": "point defect", "of": {"defect": "N on P's site", "site": ["P", "4a", 0, 0.1138, 0.3521]}, "method": {"name": "r²SCAN+rVV10 supercell at one k-point, searched from several starting structures in PBEsol, corrected for its size, and set against HSE06's band edges", "program": "VASP 6.6.1, with our DFT code for the band edges and the permittivity, and pydefect 0.10.1 for the correction"}, "notes": ["N₂ is taken as no richer than at 1000 K and 1 bar, and all else is at 0 K.", "An electron that might trap itself beside it wasn't sought. Only the nearest neighbours are listed, so longer bonds may be left out.", "The remaining notes are on the crystal's structure and ground state.", "The gap in r²SCAN+rVV10 is typically 20 to 30% too narrow, by our tests."], "caution": "Some of these results are doubtful; see the notes after them.", "structure": {"cell": {"a": 3.518, "b": 20.508, "c": 13.829}, "sites": [["Si", "4a", 0, 0.0599, 0], ["Si", "4a", 0, 0.1707, 0.0416], ["Si", "4a", 0, 0.202, 0.6129], ["Si", "4a", 0, 0.205, 0.4438], ["Si", "4a", 0, 0.4326, 0.9288], ["Si", "4a", 0, 0.4356, 0.0981], ["P", "4a", 0, 0.0004, 0.6401], ["P", "4a", 0, 0.1138, 0.3521], ["P", "4a", 0, 0.2311, 0.9018], ["P", "4a", 0, 0.3106, 0.6423], ["P", "4a", 0, 0.3444, 0.1897], ["P", "4a", 0, 0.4589, 0.3993]], "relaxed_in": "r²SCAN+rVV10", "starting_structure": "a measured one from the Crystallography Open Database"}, "values": {"host_band_gap_eV": 1.87, "stable_charges": [0], "transition_levels": [], "formation_energy_with_fermi_level_at_valence_band_top_eV": {"0": 1.48}, "formation_energy_with_fermi_level_in_mid_gap_eV": 1.48, "growth_for_these_energies": {"favours_the_defect": "most", "chemical_potentials_from_elements_at_0_K_eV": {"N": -2.35, "P": -0.34}, "in_equilibrium_with": ["elemental Si", "solid Si₃N₄ from the Materials Project"]}}, "ground_state": {"method": "r²SCAN+rVV10", "program": "our DFT code", "energy_above_hull_meV_per_atom": 0, "magnetic_order": "none"}, "notes_on_the_results": {"notes": ["Charges from +2 to −2 were calculated, in a supercell of 72 atoms whose images lie 10.6 Å apart. There, at one mean-value k-point, away from Γ, VASP relaxed 17 defect structures with PBEsol, and then, with r²SCAN+rVV10, the best at each charge that the defect held. A relaxation stops, often at its first step in the second functional, once it is predicted to gain under 4 meV more in the first or 8 meV in the second, and that gain is counted. One that runs out of steps may have up to 50 meV left. The size correction (after Kumagai and Oba) uses a static permittivity of 6.8 to 10.8 by axis. Of three sites it is on the one that is lowest at a charge of 0, by 0.16 and 0.16 eV in PBEsol. Its other charges were started only there, and on another site its levels may differ. Of the six sites that P has, only three were calculated.", "Aligned by the mean electrostatic potential, HSE06's valence-band top lies 0.28 eV below r²SCAN+rVV10's, and its conduction-band bottom 0.16 eV above r²SCAN+rVV10's, whose gap is 1.42 eV with the supercell's settings. Unless it is said below, a deep level stays put while those edges move, so its depth changes by that edge's shift.", "The defect is neutral at every Fermi level, with no level in the gap.", "At a charge of 0, it has 3 Si at 1.81 Å, where P had 3 Si at 2.26 Å, and lies 0.8 Å off the site.", "With the Fermi level at the valence-band top, the formation energy is 5.69 eV at a charge of +2 and 5.81 eV at +1. By these runs those charges are never stable, and in a larger cell the defect may not keep them."], "on_the_method": {"known_error": "This sort of defect wasn't checked systematically, but donors' levels deeper than 0.1 eV were 0.4 eV from measured ones on average, and anion vacancies' 0.6 eV; formation energies were 0.5 eV off for Schottky and Frenkel pairs, nearly all in halides, and a like calculation of neutral oxygen vacancies was 0.8 eV off."}}, "run_times": {"this_property": ["Our DFT code, r²SCAN single point (24 atoms, 20 k-points): 20 s on 4 vCPUs (AMD EPYC).", "Our DFT code, r²SCAN single point (24 atoms, 135 k-points): 18 s on 16 vCPUs (AMD EPYC).", "Our DFT code, r²SCAN single point with band energies, 3 runs (24 atoms, 20 k-points): from 9 s (bands at 15 k-points) to 26 s (bands at 67 k-points) on 16 vCPUs (AMD EPYC), summing to 50 s.", "Our DFT code, HSE06 single point with band energies (24 atoms, 40 k-points, bands at 5 k-points): 3.5 min on 32 vCPUs (AMD EPYC).", "Our DFT code, r²SCAN single point with band energies (24 atoms, 81 k-points, bands at 4 k-points): 11 s on 16 vCPUs (AMD EPYC).", "Our DFT code, r²SCAN DFPT Γ-point phonons, permittivity and Born charges with their ground state (24 atoms, 40 k-points, further k-points of its own for the field's response): 2.0 min on 16 vCPUs (AMD EPYC).", "pydefect, finite-size charge corrections, 14 runs: 2 to 3 s each on 4 vCPUs (AMD EPYC), summing to 29 s.", "Its runs, timed or not, include those on the perfect crystal, and any on an element, but not those behind its hull of competing phases."]}}